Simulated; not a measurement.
{"formula": "Rb4TiO4", "space_group": "P-1", "property": "effective masses", "method": {"name": "r²SCAN without spin–orbit coupling or phonons, as the bare bands' conductivity masses, averaged over each edge's carriers at 300 K", "program": "The DFT code and BoltzTraP2 26.3.1", "known_error": "We have no test on bands as narrow as its holes', whose masses depend strongly on the functional, and whose real carriers often hop as small polarons, while in our tests the electrons' masses of 12 semiconductors were 8% off HSE06's."}, "notes": ["A carrier's mass is the harmonic mean over directions.", "The distance to the next band is the least at one k-point, among the states within 0.1 eV of the edge.", "Coordinates of k are in the reciprocal axes of the conventional cell.", "The remaining notes are on the crystal's structure and ground state.", "In a wide-gap oxide of Ti, V, Nb, Ta, Mo or W, the gap in r²SCAN is typically 0 to 15% below the measured edge of absorption, by our tests."], "values": {"electron_mass_mₑ": 0.56, "electron_masses_by_direction_mₑ": {"at 27° from [10−1]": 0.52, "at 21° from the normal to the ac plane": 0.57, "at 6° from [101]": 0.61}, "electron_density_of_states_mass_mₑ": 0.56, "effective_density_of_conduction_states_at_300_K_per_cm3": 1e+19, "conduction_bottom_at": "Γ", "distance_to_the_next_conduction_band_eV": 0.93, "hole_mass_mₑ": 7.6, "hole_masses_by_direction_mₑ": {"at 10° from b": 4.1, "at 17° from [1−11]": 9.0, "at 10° from [10−1]": 27}, "hole_density_of_states_mass_mₑ": 7.1, "effective_density_of_valence_states_at_300_K_per_cm3": 4.8e+20, "valence_top_at": "zone-boundary point k = (0.5, 0.5, 0)", "distance_to_the_next_valence_band_eV": 0.0}, "structure": {"cell": {"a": 6.692, "b": 6.737, "c": 9.86, "alpha": 72.07, "beta": 79.43, "gamma": 66.09}, "sites": [["Rb", "2i", 0.2165, 0.4647, 0.1251], ["Rb", "2i", 0.2439, 0.2675, 0.5353], ["Rb", "2i", 0.2491, 0.9116, 0.3437], ["Rb", "2i", 0.2792, 0.007, 0.9395], ["Ti", "2i", 0.2662, 0.6571, 0.7477], ["O", "2i", 0.0522, 0.7911, 0.8722], ["O", "2i", 0.1207, 0.6685, 0.6035], ["O", "2i", 0.431, 0.3682, 0.8419], ["O", "2i", 0.4419, 0.8224, 0.6865]], "relaxed_in": "r²SCAN", "starting_structure": "a calculated one from the Materials Project"}, "ground_state": {"method": "r²SCAN", "program": "dft", "energy_above_hull_meV_per_atom": 0, "magnetic_order": "none"}, "run_times": {"this_property": ["r²SCAN single point with band energies, 5 runs (18 atoms, 24 k-points): from 6 s (bands at 74 k-points) to 24 s (bands at 320 k-points) on 16 vCPUs, summing to 77 s.", "BoltzTraP2, band interpolation and Boltzmann transport (18 atoms, 7 bands, 586 irreducible k-points): 12 s on 4 vCPUs (Intel Xeon).", "Together these used 21 vCPU-minutes."]}}